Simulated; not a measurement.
{"material": "amorphous SiO₂/largely crystalline HfO₂ with an oxide layer of 75% Ti and 25% Mg", "family": "dipole layers between amorphous silica and largely crystalline hafnia", "design": {"dopant": "Mg", "codopant": "Ti", "share": 75}, "added_cations_1e14_per_cm2": {"Mg": 1.81, "Ti": 5.44}, "method": "Learned potentials made this structure. NEP89 quenched the two films, and PET-MAD relaxed them, and then, with every mass set to 25 u, melted the middle of the stack at 5000 K, held it at 3200 K for 4.5 ps, cooled it to 1400 K in 9 ps and then to 100 K, and relaxed it. r²SCAN at 500 eV (PAW, Γ point, dipole correction) then relaxed it for up to 12 steps, towards 0.12 eV/Å. Atoms tagged 0 stayed where the potentials put them, and those tagged 2 moved as one body. The undoped stacks' and crystalline oxides' values were calculated beforehand in the DFT code, with the same PAW files. A threshold shift is the vacuum step of a blank, which is the same stack with a layer of HfO₂, less this stack's.", "check_against_measurements": "This method missed its check: for six elements, differences between mean shifts were 0.32 V off, where 0.25 was allowed and predicting no change gives 0.44. That supports a large change's direction, and not its size. The other quantities are unchecked. Measured with Ti alone, in other stacks: about +0.25 V for 1 nm of its oxide (Maeng et al., Applied Physics Letters 96, 082905, 2010).", "limits": "There is no silicon channel, gate metal or fixed charge, and the layer was put at the interface by hand. The potentials have no explicit long-range electrostatics. PET-MAD's energies favour large dipoles more than r²SCAN's do, so it probably exaggerates differences between layers. The slab's free faces can set its gap. The melt's height is fixed by an assumed volume for each oxide, which the added thickness mostly repeats.", "note": "This is one small glass. Its step scatters from glass to glass by 0.6 to 1.2 V, depending on the layer, so only the mean of many is a prediction. A state's shares are as the DFT code divides it among the atoms, and another division would give other shares.", "zero_of_the_shifts": "The blank only adds HfO₂ to HfO₂, which should shift nothing, yet its vacuum step lies 0.26 ± 0.05 V from that of the stack with no layer, for an unknown cause. So the zero of these shifts is unsure by about that much, and those from the blank were mostly more negative than the measured ones. This layer's mean shift is negative from the blank and positive from the stack with no layer, so the calculation doesn't show which way it moves a threshold.", "threshold_shift_of_all_cells_V": {"mean": -0.209, "standard_error": 0.064, "cells": 125, "mean_from_the_stack_with_no_layer": 0.057}, "r2SCAN": {"vacuum_step_hafnia_less_silica_eV": -1.136, "slab_gap_eV": 2.831, "highest_filled_state_shares": {"O": 0.96, "Si": 0.0, "Hf": 0.04, "Mg": 0.0, "Ti": 0.0}, "lowest_empty_state_shares": {"O": 0.23, "Si": 0.0, "Hf": 0.04, "Mg": 0.0, "Ti": 0.73}, "threshold_shift_V": 0.362, "largest_force_left_eV_per_angstrom": 0.117, "dopants": {"Mg": {"effective_coordination_number": 4.25, "oxygen_bond_angstrom": 2.043, "share_of_its_oxygens_on_Si": 0.67, "share_of_its_oxygens_on_Hf": 0.56}, "Ti": {"effective_coordination_number": 4.05, "oxygen_bond_angstrom": 1.858, "share_of_its_oxygens_on_Si": 0.27, "share_of_its_oxygens_on_Hf": 0.68}}, "Si_O_Si_bridges": 41, "oxygens_on_one_Si": 15, "O_O_bonds": 0}, "structure_from_the_learned_potentials": {"cell_angstrom": [10.5, 10.5, 29.0], "elements": "O O O O O O Si O O O O Si O Si O O O O O O Si Si O O O Si O O Si Si O O Si O O O Si Si O O O Si O Si O Si O O O O O Si Si Si O O Si Si O Si O Si O Si O O O Si O O O Si O O O Hf O O O Hf Hf Hf O O O Hf Hf O O O O O O O O O O O Hf O O Hf O Hf O Hf O O Hf Hf O O Hf O O Hf Hf Hf O O O O O Hf Hf Hf O O O O O O Hf O O O Hf Hf O O Hf Hf O O O O Mg O O Ti O O O Ti O O O Ti Mg O Ti O O O Ti Ti", "tags": "1000110101101101010001000110101111010011010010111001100011011011001000101211222212112122121222211111122121122121211221122221211112122112111222121111111111111111111111", "positions_angstrom": [[9.442, 7.959, 10.226], [0.661, 9.747, 8.301], [6.392, 0.08, 6.036], [7.056, 6.276, 7.926], [8.801, 0.85, 11.88], [6.397, 4.81, 9.799], [3.548, 4.322, 8.548], [0.467, 10.438, 13.345], [1.014, 5.761, 5.678], [2.689, 8.266, 9.499], [4.813, 9.32, 10.609], [2.032, 4.522, 5.977], [5.01, 6.956, 10.95], [6.368, 9.564, 10.081], [0.21, 8.219, 6.183], [8.701, 2.053, 9.567], [8.786, 9.761, 7.026], [3.738, 5.262, 9.812], [6.623, 9.384, 8.45], [3.448, 2.837, 9.195], [7.683, 5.137, 8.857], [5.686, 7.336, 16.289], [4.848, 4.446, 7.578], [6.923, 8.059, 6.101], [3.56, 4.6, 5.325], [10.09, 6.573, 9.632], [5.165, 4.549, 12.023], [0.083, 6.417, 8.089], [1.854, 9.689, 9.415], [8.781, 2.547, 8.05], [6.627, 0.641, 10.37], [1.751, 4.045, 14.999], [3.781, 8.041, 10.72], [6.35, 7.076, 14.81], [0.452, 0.403, 5.923], [1.513, 2.023, 12.32], [10.4, 6.648, 6.479], [6.131, 1.59, 6.603], [0.913, 6.235, 10.496], [8.699, 0.02, 15.628], [1.228, 3.154, 5.528], [0.817, 5.25, 14.348], [7.602, 1.926, 7.163], [0.953, 1.858, 6.489], [2.708, 7.681, 11.925], [5.069, 4.354, 5.972], [8.855, 5.556, 9.892], [7.253, 8.701, 11.153], [7.013, 4.108, 13.825], [2.431, 1.623, 7.098], [10.278, 2.245, 7.543], [1.64, 0.446, 12.256], [7.834, 1.602, 10.843], [3.51, 1.493, 8.291], [5.62, 2.829, 5.652], [5.017, 1.381, 7.757], [1.259, 6.891, 11.941], [6.17, 3.421, 12.626], [8.871, 6.285, 5.993], [5.134, 5.372, 10.645], [1.295, 10.146, 10.868], [7.275, 6.494, 6.334], [10.452, 7.689, 12.457], [8.871, 8.024, 11.821], [2.263, 4.556, 7.589], [8.531, 4.134, 7.918], [7.229, 2.922, 11.523], [10.399, 9.663, 6.855], [6.222, 5.468, 5.579], [3.064, 0.186, 9.1], [1.161, 6.485, 15.367], [7.186, 9.444, 6.915], [9.477, 0.099, 18.403], [4.062, 10.215, 23.663], [0.396, 9.156, 16.524], [9.303, 8.914, 19.629], [9.299, 2.568, 21.661], [7.559, 7.775, 23.617], [7.564, 10.217, 23.665], [5.81, 3.816, 23.245], [0.639, 4.974, 18.681], [7.561, 1.157, 22.14], [0.562, 1.398, 20.057], [7.587, 1.474, 20.055], [4.06, 2.522, 23.612], [2.286, 0.238, 19.502], [4.065, 6.402, 22.139], [9.312, 0.038, 21.851], [7.332, 9.083, 19.75], [4.059, 4.965, 23.671], [0.697, 6.36, 20.07], [2.305, 2.562, 21.66], [0.565, 4.962, 23.675], [9.307, 7.816, 21.659], [5.814, 0.039, 21.848], [9.913, 5.495, 17.262], [9.183, 7.609, 18.19], [5.27, 2.159, 13.066], [2.794, 5.638, 16.349], [9.396, 4.074, 19.253], [0.878, 1.529, 15.608], [5.814, 9.067, 23.237], [5.807, 2.565, 21.657], [2.539, 2.338, 16.485], [7.56, 4.966, 23.675], [9.317, 2.024, 19.325], [4.378, 4.415, 15.919], [0.555, 2.52, 23.615], [9.309, 3.816, 23.249], [5.965, 7.719, 19.461], [5.813, 5.286, 21.855], [4.012, 1.209, 20.03], [7.562, 6.405, 22.145], [2.111, 4.052, 17.652], [4.483, 2.547, 17.662], [2.315, 9.064, 23.238], [0.565, 6.399, 22.142], [5.73, 1.974, 19.312], [8.984, 7.225, 15.414], [2.321, 7.811, 21.653], [7.554, 2.523, 23.618], [4.069, 7.772, 23.611], [9.313, 5.29, 21.863], [2.382, 7.643, 19.548], [4.061, 1.153, 22.137], [7.97, 5.826, 14.275], [7.352, 6.334, 19.918], [6.298, 0.687, 17.968], [9.248, 2.347, 17.141], [0.57, 7.77, 23.609], [3.775, 1.342, 15.298], [2.313, 5.284, 21.852], [9.312, 9.068, 23.243], [9.785, 4.743, 14.316], [9.166, 2.127, 14.183], [0.563, 10.211, 23.668], [7.988, 5.339, 18.215], [6.747, 0.027, 16.207], [6.693, 2.158, 15.794], [2.31, 0.036, 21.849], [0.56, 1.152, 22.142], [2.311, 3.815, 23.245], [3.522, 9.187, 19.081], [5.814, 7.814, 21.653], [1.46, 5.605, 12.929], [6.035, 8.795, 16.894], [0.624, 2.531, 13.908], [4.094, 7.104, 16.225], [8.518, 9.085, 13.145], [9.237, 0.232, 13.523], [5.855, 10.066, 14.308], [3.124, 10.48, 12.808], [4.156, 6.709, 19.966], [5.701, 3.537, 16.73], [1.841, 0.98, 17.753], [0.929, 9.152, 19.714], [6.264, 6.481, 17.605], [4.461, 0.729, 13.783], [6.606, 8.458, 13.19], [8.002, 6.754, 12.537], [8.396, 2.919, 15.616], [6.603, 3.743, 18.463], [1.829, 6.623, 17.856], [7.592, 4.606, 16.238], [10.343, 0.342, 16.675], [10.234, 7.39, 16.577]]}, "structure_after_r2SCAN": {"cell_angstrom": [10.5, 10.5, 29.0], "elements": "O O O O O O Si O O O O Si O Si O O O O O O Si Si O O O Si O O Si Si O O Si O O O Si Si O O O Si O Si O Si O O O O O Si Si Si O O Si Si O Si O Si O Si O O O Si O O O Si O O O Hf O O O Hf Hf Hf O O O Hf Hf O O O O O O O O O O O Hf O O Hf O Hf O Hf O O Hf Hf O O Hf O O Hf Hf Hf O O O O O Hf Hf Hf O O O O O O Hf O O O Hf Hf O O Hf Hf O O O O Mg O O Ti O O O Ti O O O Ti Mg O Ti O O O Ti Ti", "tags": "1000110101101101010001000110101111010011010010111001100011011011001000101211222212112122121222211111122121122121211221122221211112122112111222121111111111111111111111", "positions_angstrom": [[9.531, 7.964, 10.216], [0.661, 9.747, 8.301], [6.392, 0.08, 6.036], [7.056, 6.276, 7.926], [8.903, 0.816, 11.845], [6.404, 4.754, 9.773], [3.548, 4.322, 8.548], [0.596, 10.349, 13.324], [1.014, 5.761, 5.678], [2.752, 8.242, 9.424], [4.857, 9.314, 10.583], [2.032, 4.522, 5.977], [5.073, 6.943, 10.869], [6.419, 9.54, 10.084], [0.21, 8.219, 6.183], [8.743, 2.023, 9.551], [8.786, 9.761, 7.026], [3.749, 5.239, 9.83], [6.623, 9.384, 8.45], [3.448, 2.837, 9.195], [7.683, 5.137, 8.857], [5.925, 7.28, 16.241], [4.848, 4.446, 7.578], [6.923, 8.059, 6.101], [3.56, 4.6, 5.325], [10.115, 6.554, 9.624], [5.247, 4.559, 12.029], [0.083, 6.417, 8.089], [1.881, 9.652, 9.383], [8.781, 2.547, 8.05], [6.685, 0.61, 10.408], [1.982, 3.987, 14.884], [3.841, 8.027, 10.655], [6.575, 7.022, 14.766], [0.452, 0.403, 5.923], [1.612, 1.941, 12.233], [10.4, 6.648, 6.479], [6.131, 1.59, 6.603], [0.948, 6.181, 10.451], [8.878, -0.02, 15.56], [1.228, 3.154, 5.528], [1.033, 5.19, 14.269], [7.602, 1.926, 7.163], [0.953, 1.858, 6.489], [2.779, 7.654, 11.855], [5.069, 4.354, 5.972], [8.848, 5.581, 9.892], [7.312, 8.655, 11.124], [7.139, 4.093, 13.786], [2.431, 1.623, 7.098], [10.278, 2.245, 7.543], [1.749, 0.367, 12.218], [7.905, 1.572, 10.838], [3.51, 1.493, 8.291], [5.62, 2.829, 5.652], [5.017, 1.381, 7.757], [1.352, 6.835, 11.879], [6.266, 3.423, 12.603], [8.871, 6.285, 5.993], [5.165, 5.347, 10.63], [1.356, 10.037, 10.865], [7.275, 6.494, 6.334], [10.549, 7.609, 12.436], [8.975, 7.984, 11.799], [2.263, 4.556, 7.589], [8.531, 4.134, 7.918], [7.32, 2.906, 11.506], [10.399, 9.663, 6.855], [6.222, 5.468, 5.579], [3.064, 0.186, 9.1], [1.386, 6.425, 15.28], [7.186, 9.444, 6.915], [9.762, 0.043, 18.322], [4.346, 10.134, 23.566], [0.639, 9.106, 16.394], [9.583, 8.854, 19.558], [9.582, 2.487, 21.565], [7.842, 7.694, 23.521], [7.848, 10.136, 23.569], [6.093, 3.735, 23.149], [0.914, 4.906, 18.595], [7.844, 1.076, 22.044], [0.838, 1.332, 19.969], [7.854, 1.417, 19.96], [4.343, 2.441, 23.516], [2.556, 0.179, 19.396], [4.348, 6.321, 22.043], [9.595, -0.043, 21.755], [7.62, 9.002, 19.697], [4.342, 4.884, 23.574], [0.972, 6.287, 19.976], [2.588, 2.481, 21.564], [0.848, 4.881, 23.579], [9.59, 7.735, 21.563], [6.097, -0.042, 21.752], [10.179, 5.449, 17.198], [9.458, 7.582, 18.102], [5.375, 2.149, 13.035], [3.029, 5.589, 16.244], [9.673, 3.999, 19.153], [1.091, 1.501, 15.517], [6.097, 8.986, 23.141], [6.091, 2.484, 21.561], [2.756, 2.277, 16.381], [7.843, 4.886, 23.578], [9.587, 1.956, 19.256], [4.608, 4.352, 15.831], [0.838, 2.439, 23.519], [9.592, 3.736, 23.153], [6.255, 7.641, 19.384], [6.096, 5.205, 21.759], [4.285, 1.127, 19.937], [7.845, 6.324, 22.049], [2.365, 3.992, 17.533], [4.714, 2.505, 17.601], [2.598, 8.983, 23.142], [0.849, 6.318, 22.046], [5.993, 1.921, 19.226], [9.206, 7.161, 15.349], [2.604, 7.73, 21.557], [7.837, 2.442, 23.522], [4.352, 7.692, 23.514], [9.596, 5.209, 21.767], [2.652, 7.586, 19.449], [4.344, 1.072, 22.041], [8.179, 5.762, 14.216], [7.641, 6.254, 19.83], [6.55, 0.648, 17.872], [9.462, 2.278, 17.072], [0.853, 7.689, 23.513], [4.027, 1.224, 15.274], [2.596, 5.203, 21.756], [9.596, 8.987, 23.147], [10.001, 4.681, 14.238], [9.353, 2.086, 14.103], [0.846, 10.13, 23.572], [8.253, 5.246, 18.135], [6.917, -0.018, 16.101], [6.898, 2.105, 15.701], [2.593, -0.045, 21.753], [0.844, 1.071, 22.046], [2.594, 3.734, 23.149], [3.753, 9.131, 18.936], [6.097, 7.733, 21.557], [1.632, 5.55, 12.836], [6.272, 8.742, 16.832], [0.782, 2.518, 13.825], [4.337, 7.043, 16.169], [8.635, 9.041, 13.101], [9.369, 0.183, 13.475], [6.018, 10.015, 14.215], [3.239, 10.418, 12.766], [4.433, 6.665, 19.872], [5.917, 3.476, 16.657], [2.083, 0.926, 17.651], [1.2, 9.084, 19.651], [6.543, 6.422, 17.528], [4.612, 0.664, 13.699], [6.729, 8.388, 13.158], [8.116, 6.703, 12.486], [8.609, 2.838, 15.567], [6.841, 3.692, 18.381], [2.09, 6.551, 17.766], [7.863, 4.544, 16.164], [10.58, 0.277, 16.585], [10.472, 7.34, 16.496]]}, "run_times": ["melt and quench of 2 cells with the learned potential PET-MAD, 64 runs (166 atoms): 2,293 to 5,733 s each on 4 vCPUs (AMD EPYC, Intel Xeon).", "r²SCAN relaxation, 127 runs (166 atoms): 90 to 1,188 s each on 16 vCPUs (AMD EPYC, Intel Xeon).", "HSE06 single point, 4 runs (166 atoms): 429 to 590 s each on 16 vCPUs (AMD EPYC)."]}